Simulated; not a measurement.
{"formula": "CaPt3O6", "space_group": "Cmmm", "property": "point defect", "of": {"defect": "interstitial H"}, "method": {"name": "HSE06 supercell at one k-point, with the atoms held where r²SCAN left them after a search in PBEsol, and corrected for its size", "program": "VASP 6.6.1, with our DFT code for the band gap and the permittivities, our DFT code for the step to the valence-band top, and pydefect 0.10.1 for the correction", "known_error": "Hydrogen's levels were 0.09 eV from measured ones on average in eight semiconductors. Any check of this hybrid's levels against measurement, here or in the notes, used r²SCAN's step from the supercell's highest filled level to the valence-band top. None was repeated with the hybrid's own step, which is used here. That step is calculated in our DFT code, and is taken to be the same in VASP."}, "notes": ["Only its likeliest places were calculated, so a lower one may have been missed. Only the nearest neighbours are listed, so longer bonds may be left out."], "caution": "Some of these results are doubtful; see the notes after them.", "structure": {"cell": {"a": 7.228, "b": 10.181, "c": 3.228}, "sites": [["Ca", "2a", 0, 0, 0], ["Pt", "2b", 0.5, 0, 0], ["Pt", "4f", 0.25, 0.25, 0.5], ["O", "4j", 0, 0.1625, 0.5], ["O", "8p", 0.2059, 0.3699, 0]], "relaxed_in": "r²SCAN", "starting_structure": "a calculated one, made by putting other elements into a structure from the Materials Project or the Crystallography Open Database and relaxing it with the learned potential PET-OMat"}, "values": {"host_band_gap_eV": 1.11, "stable_charges": [1, 0], "transition_levels": [{"charges": "+1/0", "above_valence_band_eV": null, "below_conduction_band_eV": null}]}, "ground_state": {"method": "r²SCAN", "program": "our DFT code", "energy_above_hull_meV_per_atom": 0, "magnetic_order": "none"}, "notes_on_the_results": {"notes": ["Charges from +1 to −1 were calculated, in a supercell of 80 atoms whose images lie 9.7 Å apart. There, at one mean-value k-point, away from Γ, VASP relaxed twelve defect structures with PBEsol, and then, with r²SCAN, the best at each charge that the defect held. A relaxation stops, often at its first step in the second functional, once it is predicted to gain under 4 meV more in the first or 8 meV in the second, and that gain is counted. One that runs out of steps may have up to 50 meV left. The size correction (after Kumagai and Oba) uses a static permittivity of 11.8 to 18.0 by axis, from our DFT code's perturbation theory with r²SCAN. That functional gives this crystal a direct gap of only 0.31 eV, so the permittivity is a rough one, from a coarse k-mesh that avoids the points of high symmetry.", "VASP then ran HSE06 on two of the defect's structures and on the perfect cell, with the atoms held. Those are the states that were stable in r²SCAN or might become so, and the hybrid hasn't tested any other charge. The valence-band top is the perfect cell's highest level, moved by HSE06's own step from its k-point to the true top, and the gap of 1.1 eV is HSE06's by our DFT code. These values leave out spin–orbit coupling, which narrows the ground state's gap by 0.04 eV. The step from the perfect cell's highest filled level to the valence-band top is 0.68 eV, by two HSE06 runs in our DFT code on r²SCAN's structures: the perfect supercell at its one k-point, and the crystal's own cell on a k-mesh. Having only one k-point shifts that level, usually downwards through the exact exchange, and counting the step from it cancels that error.", "A carrier is widely spread in the hybrid. In so small a cell its exchange with itself and the size correction then make its level too deep, so that isn't settled.", "As the Fermi level rises through the gap, the defect's charge goes from +1 to 0. (+1/0) isn't settled, and came out 0.88 eV above the valence-band top and 0.23 eV below the conduction-band bottom. No negative state was found to be stable in the gap.", "Counting from the valence-band top, the study from r²SCAN's energies, in the same gap, has (+1/0) not settled.", "At a charge of +1, it has 2 Pt at 1.70 Å. At a charge of 0, with one unpaired electron, it has 2 Pt at 1.70 Å.", "At a charge of 0 a carrier has a wide orbital, which in so small a cell gains up to 0.14 eV too much by exchange with itself, so it may be bound that much less.", "The remaining notes are on the crystal's structure and ground state.", "In r²SCAN, a gap as narrow as this crystal's is often half the real one, or less."]}, "run_times": {"this_property": ["Our DFT code, r²SCAN single point (10 atoms, 105 k-points): 3 s on 4 vCPUs (Intel Xeon 6975P-C).", "Our DFT code, HSE06 single point with band energies (10 atoms, 150 k-points, bands at 4 k-points): 66 s on 16 vCPUs (AMD EPYC).", "Our DFT code, r²SCAN single point with band energies (10 atoms, 150 k-points, bands at 4 k-points): 8 s on 4 vCPUs (AMD EPYC).", "Our DFT code, r²SCAN DFPT permittivity and Born charges with their ground state (10 atoms, 105 k-points): 1.8 min on 16 vCPUs (AMD EPYC).", "Our DFT code, r²SCAN DFPT Γ-point phonons with their ground state (10 atoms, 105 k-points): 8.4 min on 16 vCPUs (AMD EPYC).", "pydefect, finite-size charge corrections, 13 runs: 2 to 3 s each on 4 vCPUs (AMD EPYC), summing to 32 s.", "Our DFT code, HSE06 single point of the perfect supercell for the step to the valence-band top (80 atoms, 1 k-point): 47 s on 16 vCPUs (Intel Xeon).", "Our DFT code, HSE06 single point with band edges for the step to the valence-band top (10 atoms, 200 k-points): 50 s on 16 vCPUs (Intel Xeon).", "Its runs, timed or not, include those on the perfect crystal, and the semilocal search for the defect's structures."]}}